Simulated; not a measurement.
{"series": "Added Cl atoms in amorphous In–Zn oxide (In:Zn = 1:1)", "what_changes": "the site", "about": "These values are gathered from the members' own records, and the series may have further members that aren't given here. A pair of members is compared in the methods that have both. The methods disagree on it if two put it in opposite orders, each by more than any stated margin, and it's otherwise too close to tell if one is within that margin. Signs are counted likewise. A percentage is null where the mean size is within the margin. Agreement between methods doesn't show that they're right.", "quantities": [{"quantity": "the formation energy at charge −1, in eV", "methods_and_checks": ["Plane-wave PAW DFT in our DFT code, in periodic amorphous cells of about 72 metal atoms that a learned potential quenched and r²SCAN relaxed. r²SCAN found the structures, and the hybrids are single points there. DD-PBE0 has 1/ε∞ of exact exchange, and HISS is a double range-separated hybrid. Each site is an O that was chosen at random, apart from its cell's others. \"HSE06, relaxed\" is no single point, but has each structure converged again in HSE06. At each charge DFT relaxed starting structures about the site. Where a first round of those gave a form of the wanted sort, with an even number of electrons, a learned potential proposed more. The lowest form of that sort was taken, which needn't be the lowest in the cell. Where hops were searched, it then settled, step by step, into any lower minimum that it reaches with its charge kept, either over less than 0.2 eV or, if that minimum is no hop away, by a way no higher than its lowest hop. The film wasn't annealed about it. Only the ion Cl⁻ was searched, between the film's atoms or in the place of an O that it pushes out. The first starts lay within about 3.5 Å of the chosen O, and were followed wherever they relaxed to. A formation energy has the Fermi level at the same method's conduction edge, counts Cl from ½Cl₂ at rest, and has Kumagai and Oba's correction for a charge's images. A site that has no such form, as one that traps nothing, has no value. At 30 sites of ten such defects in three compositions, r²SCAN's search was repeated with up to twice the starts and other random shakes. Of their 55 forms, 51 kept their energy within 0.05 eV. The other four differed by 0.3 to 0.5 eV (20 to 35% of r²SCAN's mean gap), two each way, so a search can miss a lower form. In cells four times as large, relaxed again in r²SCAN at the lower cutoff and with no new search, 55 formation energies moved by 0.13 eV, and 39 levels by 0.12 (root mean squares; both about 9% of that gap). Those of charged added O, of two holes and of two trapped electrons moved by up to 0.5. At the same structures, 16 r²SCAN levels differed in VASP by 0.04 eV, and 47 formation energies by 0.08 (root mean squares; 3 and 6% of that gap). No energy or level of this defect in an amorphous film was compared with a measurement, so those and their trends with composition are unchecked. In crystals, the enthalpies of making ZnCl₂, GaCl₃ and InCl₃ from their metals' oxides and Cl₂, with O₂ given off, were compared with measured ones, at 298 K and with r²SCAN's harmonic modes. HSE06's were 0.06 eV off for each Cl (a root mean square; 25% of these small enthalpies), within our bar of 0.2 eV, r²SCAN's 28%, DD-PBE0's 24% and HISS's 9%. HSE06's changes between metals were off by 12% of the measured changes, within our bar of 50%. None has dispersion, which would lower these open crystals, so errors may cancel there. HSE06's gap of amorphous InGaZnO₄ is 21% under measured ones, and DD-PBE0's and HISS's are 8 to 9% over."], "members": [{"member": "cell 1, site 97", "note": "Its own metals are In2Zn.", "r²SCAN": -0.4, "HSE06": -0.18, "DD-PBE0": -0.5, "HSE06, relaxed": -0.2}, {"member": "cell 2, site 135", "note": "Its own metals are In2Zn2.", "r²SCAN": -0.66, "HSE06": -0.53, "DD-PBE0": -0.85, "HSE06, relaxed": -0.56}, {"member": "cell 3, site 139", "note": "Its own metals are InZn3.", "r²SCAN": -0.11, "HSE06": -0.03, "DD-PBE0": -0.34, "HSE06, relaxed": -0.06}, {"member": "cell 4, site 126", "note": "Its own metals are In2Zn. A form of it settled lower while its hops were searched.", "r²SCAN": -0.51, "HSE06": -0.31, "DD-PBE0": -0.63, "HSE06, relaxed": -0.35}, {"member": "cell 5, site 97", "note": "Its own metals are InZn2.", "r²SCAN": -1.03, "HSE06": -0.85, "DD-PBE0": -1.17, "HSE06, relaxed": -0.91}, {"member": "cell 6, site 82", "note": "Its own metals are Zn3. A form of it settled lower while its hops were searched.", "r²SCAN": -0.72, "HSE06": -0.57, "DD-PBE0": -0.89, "HSE06, relaxed": -0.61}, {"member": "cell 7, site 131", "note": "Its own metals are In3Zn2.", "r²SCAN": -0.81, "HSE06": -0.58, "DD-PBE0": -0.9, "HSE06, relaxed": -0.64}], "agreement": {"margin": 0.05, "all methods": {"on_each_member's_sign": {"agree": 6, "disagree": 0, "too_close_to_tell": 1}, "on_each_pair's_order": {"agree": 17, "disagree": 3, "too_close_to_tell": 1}}, "HSE06 against r²SCAN": {"on_each_member's_sign": {"agree": 6, "disagree": 0, "too_close_to_tell": 1}, "on_each_pair's_order": {"agree": 18, "disagree": 0, "too_close_to_tell": 3}, "mean_difference": 0.17, "mean_absolute_difference_as_percent_of_the_mean_size": 28.1, "mean_absolute_difference_in_changes_between_members_as_percent_of_their_mean_size": 17.9}, "DD-PBE0 against r²SCAN": {"on_each_member's_sign": {"agree": 7, "disagree": 0}, "on_each_pair's_order": {"agree": 18, "disagree": 0, "too_close_to_tell": 3}, "mean_difference": -0.149, "mean_absolute_difference_as_percent_of_the_mean_size": 24.5, "mean_absolute_difference_in_changes_between_members_as_percent_of_their_mean_size": 17.2}, "HSE06, relaxed against r²SCAN": {"on_each_member's_sign": {"agree": 7, "disagree": 0}, "on_each_pair's_order": {"agree": 19, "disagree": 0, "too_close_to_tell": 2}, "mean_difference": 0.13, "mean_absolute_difference_as_percent_of_the_mean_size": 21.5, "mean_absolute_difference_in_changes_between_members_as_percent_of_their_mean_size": 16.9}}}, {"quantity": "the barrier of the lowest hop found at charge −1 (Cl moves to another place), in eV"}]}